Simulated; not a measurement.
{"formula": "LuPO4", "space_group": "I4_1/amd", "property": "orbital make-up of the electronic states", "method": {"name": "r²SCAN, with Löwdin's projections of the states", "program": "our DFT code", "known_error": "In our tests on 61 crystals, our DFT code and VASP agreed within 0.05 eV on a centre and 1 point on a share nine times in ten, but another choice of orbitals often changes a share by 10 to 60% of itself, and typically moves a centre by 0.1 eV, or by 0.3 for an early metal's d and 0.7 for a metal's p."}, "notes": ["Our DFT code projects the states on free atoms' orbitals, made orthogonal by Löwdin's method, and our own script averages over energy, so counts and shares are approximate.", "A shell's centre is the mean energy of the middle 80% of its filled states, over all its element's atoms, and its marks are the means around their 10% and 90% points. Its count includes its share of the bonds, so a formally empty shell has one too.", "What a shell has below the lowest energy that is counted, as in the 2s bands of N, O and F, is left out, so its count can be short.", "Energies are from the valence-band top, and states are counted down to −12 eV. A shell may have gaps between its marks, so its centre is a mean and needn't be a level. Weight in a distant band can pull a mark far out, and the centre too.", "The shares of the highest filled and the lowest empty state are means over any states that are degenerate with them. Those within 0.3 eV can differ, since a flatter band nearby can outweigh that state.", "The d shell of Lu is wide enough to take in part of the neighbours' states, so its weight in the filled states can be too high.", "r²SCAN puts Lu's filled 4f levels too high, so their centre is too shallow, and their share of the highest filled states can be too high.", "These states are calculated without spin–orbit coupling, which would split Lu 4f.", "The remaining notes are on the crystal's structure and ground state.", "The gap in r²SCAN is typically 20 to 30% too narrow, by our tests."], "caution": "Some of these results are doubtful; see the notes after them.", "structure": {"origin_choice": 2, "cell": {"a": 6.796, "c": 5.955}, "sites": [["Lu", "4a", 0, 0.75, 0.125], ["P", "4b", 0, 0.25, 0.375], ["O", "16h", 0, 0.0733, 0.213]], "relaxed_in": "r²SCAN", "starting_structure": "a measured one from the Crystallography Open Database"}, "values": {"filled_shells": {"Lu 5d": {"electrons_per_atom": 1.2, "centre_eV": -3.49, "lower_mark_eV": -6.4, "upper_mark_eV": -1.0}, "Lu 4f": {"electrons_per_atom": 14.0, "centre_eV": -1.52, "lower_mark_eV": -1.9, "upper_mark_eV": -1.1}, "P 3p": {"electrons_per_atom": 1.0, "centre_eV": -5.15, "lower_mark_eV": -5.8, "upper_mark_eV": -3.0}, "O 2p": {"electrons_per_atom": 5.0, "centre_eV": -2.71, "lower_mark_eV": -6.0, "upper_mark_eV": -0.4}}, "shares_within_0.3_eV_of_the_valence_band_top_percent": {"O 2p": 92, "Lu 4f": 6, "Lu 5d": 1, "the rest": 1}, "shares_within_0.3_eV_of_the_conduction_band_bottom_percent": {"Lu 5d": 44, "P 3p": 10, "O 2p": 5, "the rest": 41}, "shares_of_the_highest_filled_state_percent": {"O 2p": 99, "the rest": 1}, "shares_of_the_lowest_empty_state_percent": {"Lu 5d": 6, "O 2p": 2, "the rest": 92}}, "ground_state": {"method": "r²SCAN", "program": "our DFT code", "energy_above_hull_meV_per_atom": 0, "magnetic_order": "none"}, "notes_on_the_results": {"notes": ["The rest of the states lies in shells that aren't named, such as most elements' outer s, or in no orbital, as between the atoms. At the conduction-band bottom it is so large that the named shells are a poor description. Most metals' empty p shells aren't projected on, so their neighbours' counts and shares take in part of that weight."]}, "run_times": {"this_property": ["Our DFT code, r²SCAN single point with density of states (12 atoms, 6×6×6 k-mesh, 13×13×13 k-mesh for the density of states): 14 s on 16 vCPUs (AMD EPYC)."]}}